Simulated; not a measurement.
{"fragment": "SiH3SiH2", "formula": "Si2H5", "covered_by": "Mo*, 24 in the cell, or 19.4 a nm²", "face": "tetragonal MoSi₂(112)", "about": "Part of a network of reactions for the thermal atomic layer deposition of MoSi2 on itself. The slab was cut from the crystal at rev-vdW-DF2's lattice (a = 3.215, c = 7.867 Å), and is 8.3 Å thick, with its lowest 57% of atoms held and Si outermost. In rev-vdW-DF2 it had the lowest surface energy of 19 endings of 9 low-index faces that aren't polar, each in its smallest cell, at chemical potentials midway between those of the film's equilibria with its two neighbouring solids. In rev-vdW-DF2's tests of this slab with Cl, CO and an adatom, a finer k-mesh than the energies' moved an energy of adsorption by up to 0.02 eV (1.8%), a wider cell (where the site was the same) by 0.03 eV (2.3%), and more held layers by 0.09 eV (7.4%), where the percentages are of those energies' mean size. Its outer atoms shift off their symmetric places, in patterns that lie within 0.02 eV a cell of one another. The film is taken to be this form of the crystal, though it may grow in another, or be amorphous.", "method": "Plane-wave PAW DFT in our DFT code. rev-vdW-DF2 made the structures and vibrations, from starts that learned potentials proposed, and r²SCAN+rVV10, optB88-vdW and RPBE are single points on those structures. optB88-vdW is close kin to rev-vdW-DF2, so their agreement shows little. RPBE has no dispersion, so it binds large fragments too weakly, to the slab and to each other. A star marks what is adsorbed. Energies are electronic, with no zero-point energy unless they say so. PET-MAD ran with D3 dispersion. The slab is Mo24Si60, with its lowest 48 atoms held, in a cell of 1.24 nm² by 27.5 Å, with a dipole correction. Its k-mesh is 2×2 shifted for structures and 3×3 for energies, which are extrapolated from a Gaussian smearing of 0.2 eV. Each energy had a search for lower electronic states. rev-vdW-DF2's also tested for a magnet, and the other methods have spin only where it found one. In a bond or a structure the slab's atoms are marked (s) and the layer's (l), and z is from the slab's highest atom under the layer alone. Atoms count as bonded within 1.22 times the sum of their covalent radii plus 0.1 Å, and hollows of different stacking aren't told apart. Wavenumbers are with the slab held still, so by the reduced mass the stretch of a bond to one of its atoms is too low, by up to about half where that atom is much the lighter. The layer is held still too, so the stretch of a heavy atom's bond to one of its light atoms can be several times too low. The layer serves as the surface. Its atoms stay near their places in the lowest arrangement found in which all touch the slab, and none of the slab's moves by over about 1.8 Å. Each energy is taken against that layer alone. Whatever the equation names is added to the whole layer. Whether such a layer would form, or last at a process's temperature, isn't tested here.", "the_layer_alone_in_rev-vdW-DF2": {"copies_by_their_bonds": {"Mo to 1 Si": 9, "Mo to 2 Mo and 5 Si": 6, "Mo to 1 Mo and 2 Si": 3, "Mo to 1 Mo and 3 Si": 3, "Mo to 2 Si": 3}, "contacts_of_bonding_length_between_copies": {"Mo–Mo": 73}}, "known_errors": ["Against 9 binding energies of H, O and small molecules on Ru, Rh and Ir, derived from measurements, the mean absolute error was 0.33 eV (29% of the mean size) in rev-vdW-DF2, 0.49 (43%) in r²SCAN+rVV10, 0.33 (29%) in optB88-vdW and 0.29 (25%) in RPBE. In rev-vdW-DF2, all of them were too strong. RPBE's error is mostly that of NH₃ and two alkanes, which it binds too weakly or not at all. In rev-vdW-DF2, 7 differences between them of over 0.2 eV (0.61 on average) were 25% off, and 100% had the right sign. So rev-vdW-DF2 missed our pass mark (0.2 eV and 25%, with differences under 50% off and 85% right in sign). Trends between faces are barely tested. No measured case had a halogen, a precursor or a large ligand, or was on Mo or a compound.", "That check is of clean faces. Among spectators only two values were checked, water's binding among O on Ru and CO's barrier to burning among O on Rh (with 0.44 of a layer, against the measured 0.5), and the mean absolute error was 0.18 eV (20% of the mean size) in rev-vdW-DF2, 0.33 (37%) in r²SCAN+rVV10, 0.18 (21%) in optB88-vdW and 0.27 (30%) in RPBE. These are too few for a pass.", "A lower arrangement may exist. A fragment that is no step's reactant has seldom had such a start.", "Of 161 random states and tops on covered faces, a search twice as long from another seed found one lower by over 0.1 eV for 29 (18%), by 1.12 eV at most, and only a higher one for 25. It found one for 1 of the 2 that had none.", "In 14 random cases with no spin in the narrower cells, VASP's r²SCAN+rVV10 gave the saddles' heights over their two ends within 0.008 eV of this program's on average (1.0% of their mean size), and 0.04 eV at worst."], "search": "The learned potential PET-MAD relaxed 40 starts, and then 16 changes to the lowest. Another learned potential relaxed the lowest again, with more starts. DFT relaxed 3 of the proposed structures.", "reaction": "2 SiH4(g) → SiH3SiH2* + 1.5 H2(g)", "its_energy_eV": {"covered": {"rev-vdW-DF2": -3.41, "r²SCAN+rVV10": -3.69, "optB88-vdW": -3.22, "RPBE": -2.5, "range": "1.19 eV, 37% of their mean size (0.47 eV without RPBE)", "signs": "agree"}, "clean": {"rev-vdW-DF2": -0.91, "r²SCAN+rVV10": -0.96, "optB88-vdW": -0.94, "RPBE": -0.37}}, "rise_from_the_clean_face_eV": {"rev-vdW-DF2": -2.5, "r²SCAN+rVV10": -2.73, "optB88-vdW": -2.28, "RPBE": -2.13, "range": "0.60 eV, 25% of their mean size (0.45 eV without RPBE)", "signs": "agree"}, "in_rev-vdW-DF2": {"bonded": "Si to 2 Mo; H to 1 Mo (×3); Si to 3 Mo", "bonded_on_the_clean_face": "Si to 1 Si", "bonds_to_the_slab_Å": {"Si1–Mo(l)": [2.51, 2.85], "H3–Mo(l)": [1.96], "Si4–Mo(l)": [2.64, 2.8, 2.84], "H5–Mo(l)": [1.81], "H6–Mo(l)": [1.79]}, "own_bonds_Å": {"Si1–H2": 1.51, "Si1–H3": 1.63, "Si1–Si4": 2.42, "Si4–H5": 1.82, "Si4–H6": 1.83, "Si4–H7": 1.5}, "bader_charge_e": -0.89, "bader_charges_e": {"Si1": 0.95, "H2": -0.63, "H3": -0.61, "Si4": 0.99, "H5": -0.49, "H6": -0.46, "H7": -0.63}, "work_function_eV": {"the_layer_alone": 4.26, "with_it": 4.63}, "wavenumbers_cm-1": "98 144 178 240 280 355 439 459 493 537 572 638 645 803 888 1183 1429 1558 1628 2041 2087", "structure_Å": "Si1 0.00 0.00 4.13; H2 0.11 0.69 5.47; H3 1.48 -0.69 4.21; Si4 -1.71 -1.71 4.25; H5 -2.99 -0.44 4.44; H6 -0.44 -3.03 4.31; H7 -2.04 -2.08 5.67; Mo(l) 2.26 -0.41 2.43; Mo(l) -0.35 1.13 1.92; Mo(l) -3.71 -0.42 2.78; Mo(l) -3.20 -2.70 2.06; Mo(l) -0.61 -3.42 2.57"}, "doubts": ["Some of these results are doubtful; see the notes after them."], "notes_on_the_results": {"doubts": ["SiH3SiH2* has a pose 1.01 eV lower in rev-vdW-DF2 that counts as broken, though its Si–Si distance is only 3.13 Å, so its energy depends on where a bond is taken to end.", "In rev-vdW-DF2 1 of 3 starts of SiH3SiH2* didn't stay as they were. The lowest of those became SiH3* + SiH2*, 1.01 eV below the given state, which may be short-lived."]}, "run_times": ["a search for a fragment's layers with the learned potential PET-MAD (112 atoms): 2,851 s on 16 vCPUs (AMD EPYC).", "anneals by molecular dynamics, and relaxations with a learned potential, and not DFT (108 atoms): 99 s on one shared H100.", "relaxations with a learned potential, and not DFT, 2 runs (108 to 115 atoms): 1 to 23 s each on one shared H100.", "rev-vdW-DF2 relaxation of a slab in our DFT code, 8 runs (108 to 115 atoms): 99 to 341 s each on 16 vCPUs (AMD EPYC, Intel Xeon).", "rev-vdW-DF2 single point on a slab in our DFT code, with a search for lower electronic states, 5 runs (108 to 115 atoms): 69 to 793 s each on 16 vCPUs (AMD EPYC, Intel Xeon).", "a search for a fragment's poses with the learned potential PET-MAD (115 atoms): 646 s on 16 vCPUs (AMD EPYC).", "r²SCAN+rVV10 single point on a slab in our DFT code, with a search for lower electronic states, 2 runs (108 to 115 atoms): 197 to 256 s each on 16 vCPUs (AMD EPYC).", "optB88-vdW single point on a slab in our DFT code, with a search for lower electronic states, 2 runs (108 to 115 atoms): 98 to 135 s each on 16 vCPUs (Intel Xeon).", "RPBE single point on a slab in our DFT code, with a search for lower electronic states, 2 runs (108 to 115 atoms): 48 to 173 s each on 16 vCPUs (AMD EPYC, Intel Xeon).", "rev-vdW-DF2 force constants of an adsorbate by finite differences in our DFT code, 2 runs (115 atoms): 831 to 1,194 s each on 16 vCPUs (Intel Xeon)."]}